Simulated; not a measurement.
{"formula": "LaCo2SiP", "space_group": "I4mm", "property": "magnetocrystalline anisotropy and orbital moments", "method": {"name": "r²SCAN with spin–orbit coupling, in the projected form, by second variation, summed by tetrahedra, without the spins' canting", "program": "dft", "known_error": "On 20 ferromagnetic metals in our tests, given their measured structures and orders, it had the measured easy direction for 16 and the anisotropy constant within a factor of two for 10, but another order can reverse its sign. r²SCAN has no unique form for spins that can tilt. On 60 random magnets with small cells, in the DFT code but with smearing, older PAW data and coarser k-meshes, the spin–orbit part in its multicollinear form, which we trust less, differed from the projected form's by a median of 21%, and had the other sign for 6."}, "notes": ["The anisotropy is for 0 K, and includes the dipolar energy. We haven't tested the orbital moments against measurements.", "The remaining notes are on the crystal's structure and ground state.", "r²SCAN puts the magnetic metals Cr, Fe and Co too low in energy beside many of their compounds, so one that has been made can seem unstable, most of all where that element is among its competing phases.", "r²SCAN can give a metal moments that are too large, or that the real one lacks, and can choose the wrong order."], "values": {"anisotropy_constant_MJ_per_m3": -1.19, "anisotropy_energy_meV_per_magnetic_atom": -0.29, "easy_plane_at_right_angles_to": "c", "direction_is_clear_of_the_k_point_error": true, "field_that_turns_it_out_of_the_plane_T": 13, "spin_magnetisation_T": 0.23, "orbital_moments_μB": {"spins along c": {"La": -0.001, "Co": 0.029, "Si": -0.004}, "spins along a": {"La": -0.007, "Co": 0.028, "Si": -0.001}}}, "structure": {"cell": {"a": 3.996, "c": 9.885}, "sites": [["La", "2a", 0, 0, 0], ["Co", "4b", 0, 0.5, 0.2448], ["Si", "2a", 0, 0, 0.3555], ["P", "2a", 0, 0, 0.6404]], "relaxed_in": "r²SCAN", "starting_structure": "a calculated one from the Open Quantum Materials Database"}, "ground_state": {"method": "r²SCAN", "program": "dft", "energy_above_hull_meV_per_atom": 83, "magnetic_order": "ferromagnetic"}, "notes_on_the_results": {"notes": ["Spin–orbit coupling is added to the collinear state by second variation. In r²SCAN the spin moments within atomic spheres are Co 0.85 μB.", "The spins lie in the plane at right angles to c. Along c they cost 0.293 meV per magnetic atom more, so K = −1.19 MJ/m³, to within about 0.02 from the k-points and how they are summed.", "In meV per magnetic atom, the energy along a less that along c is made of −0.283 from spin–orbit coupling in second variation with smearing, −0.006 from removing the smearing and −0.004 from the dipolar fields between the atoms (without a sample's shape). Half the change in each element's spin–orbit energy is La −0.096, Co −0.185, Si +0.004, P +0.004. That splits what two elements cause together equally between them, and would add up to the first part if second order were exact.", "Orbital moments are means over a site's atoms, projected on orthogonalised (Löwdin) atomic orbitals, in second variation, and positive where parallel to the atom's spin.", "As a magnet it has no easy axis, and so no magnetic hardness.", "The dipolar part is summed over the spin density of the run without spin–orbit coupling. It leaves out each atom's field on itself, taking an atom to be all the points that lie nearest to it.", "In its projected form, r²SCAN sees the spin density only along the direction that is being tested, so a tilt of the spins away from that direction has no exchange field. Symmetry lets the spins cant when they lie along some of these directions. The projected form leaves out the energy of that canting, which can exceed the whole anisotropy, and reverse its sign.", "The finest k-mesh has 4,096 points. The directions' energies are summed on it by tetrahedra, which have no smearing but converge more slowly with the k-mesh. The density, the spin and orbital moments and the elements' shares have a Gaussian smearing of 0.1 eV. The PAW data and the cutoff, of 561 eV, are the defaults of the DFT code."]}, "run_times": {"this_property": ["r²SCAN single point (5 atoms, 512 k-points, spin-polarised): 22 s on 4 vCPUs (Intel Xeon).", "NumPy and SciPy, dipolar sum over the spin density: 5 s on 4 vCPUs (Intel Xeon).", "r²SCAN single point with force-theorem magnetic anisotropy, continued from the converged state, 2 runs (5 atoms, 512 k-points, spin-polarised): 38 s and 2.2 min (4,096-point k-mesh for the non-self-consistent bands) on 4 vCPUs (Intel Xeon).", "Together these used 13 vCPU-minutes."]}}